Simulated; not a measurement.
{"formula": "UB2C", "space_group": "R-3m", "property": "magnetic ground state among collinear orders", "method": {"name": "r²SCAN", "program": "dft", "known_error": "On compounds of Ce, Yb and the actinides in our tests, it told rightly whether a magnet has a net moment or is an antiferromagnet in 29 of 41, and gave moments to 30 of 43 that have no magnetic order."}, "notes": ["The moments are spins alone, and a site's is that within a sphere whose radius is about 0.4 of its atom's shortest bond.", "A label such as U1 counts that element's sites, in the structure's order.", "The values with spin–orbit coupling rest on a further run, with no atom moved and the spins started along c. All the others leave it out. A small change in an actinide's spin doesn't show that the coupling matters little.", "The polarisation is averaged over about 0.1 eV.", "A partly filled 5f shell has several states in r²SCAN, and a calculation can end in one that is up to 0.1 eV per atom above the lowest, with another gap and another ranking of the magnetic orders. In our tests, r²SCAN's volumes for metals with moments on uranium ran from 4% too small to 7% too large. In our tests against measurement, r²SCAN bound uranium's carbides too weakly, by 0.05 to 0.3 eV per atom, and most where they have least carbon.", "The moments on uranium are the spins alone, without the orbital moment, which opposes the spin and is usually as large or larger. The real moments on uranium, and their order, may be quite different, and in many such metals they vanish.", "The fillings of the 5f orbitals in these states weren't compared, so some of the difference between them may not be a coupling of the spins.", "DFT can miss strong correlation in the 5f bands of uranium, so the real states at the Fermi level may be quite different.", "r²SCAN can give a metal moments that are too large, or that the real one lacks, and can choose the wrong order."], "caution": "Some of these results are doubtful; see the notes after them.", "values": {"magnetic_order": "ferrimagnetic", "kind_of_order_is_decided_in_this_method": false, "net_moment_μB_per_formula_unit": 0.7, "magnetisation_T": 0.18, "site_moments_μB": {"U1": 1.74, "U2": [1.72, -1.66]}, "spin_polarisation_at_fermi_level_percent": 6, "with_spin_orbit": {"sizes_of_spin_moments_μB": {"U": {"from": 1.41, "to": 1.57}}, "net_spin_moment_μB_per_formula_unit": 0.67}, "without_it_on_the_same_k_points": {"sizes_of_spin_moments_μB": {"U": 1.71}, "net_spin_moment_μB_per_formula_unit": 0.69}, "list_of_orders": [{"order": "the ground state's order (spins opposed in half of the U1–U2 pairs at 3.38 Å and half at 3.80 Å)", "energy_meV_per_magnetic_atom": -32}, {"order": "spins opposed in none of the U1–U2 pairs at 3.38 Å and all at 3.80 Å", "energy_meV_per_magnetic_atom": -23}, {"order": "spins opposed in none of the U1–U2 pairs at 3.38 Å and 2/3 at 3.80 Å", "energy_meV_per_magnetic_atom": -6.8}, {"order": "parallel spins", "energy_meV_per_magnetic_atom": 0}, {"order": "spins opposed in all of the U1–U2 pairs at 3.38 Å and all at 3.80 Å", "energy_meV_per_magnetic_atom": 7.5}]}, "structure": {"cell": {"a": 6.573, "c": 10.878}, "sites": [["U", "3a", 0, 0, 0], ["U", "6c", 0, 0, 0.3106], ["B", "18g", 0.2725, 0, 0.5], ["C", "9d", 0.5, 0, 0.5]], "relaxed_in": "r²SCAN", "starting_structure": "a calculated one from the Materials Project"}, "measured": ["The measured magnetic order is ferromagnetic, by magnetisation and neutron diffraction, on a polycrystal, at low temperature (quoted by Klimczuk et al., arXiv:1512.04141, 2015).", "A real order can be non-collinear, or repeat over a longer distance than any of the few arrangements that are calculated."], "ground_state": {"method": "r²SCAN", "program": "dft", "energy_above_hull_meV_per_atom": 1}, "notes_on_the_results": {"notes": ["By their coarse meshes of k-points, the list's energies can be several meV off.", "The magnetic order is undecided, since most of the net moment is that of U spins, alone or in chains or layers, on which the other spins' couplings largely cancel, and no order was obtained that differs only in that these alternate. The values are for the one that ends lowest. Spins are opposed in half of the U1–U2 pairs at 3.38 Å and in half at 3.80 Å.", "This is the lowest state found from 11 collinear starts. The list's distances and energies, per U, are from rougher runs with fewer k-points, on the structure relaxed from parallel spins. With the two compared states relaxed and with the full k-points, this state lies 35 meV per U below parallel spins. The list leaves out further states, from +9.7 up.", "Spin–orbit coupling takes the ground state's density of states at the Fermi level from 0.27 to 0.47 per eV per atom."]}}